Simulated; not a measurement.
{"formula": "C13H14N6O3", "space_group": "P-1", "property": "effective masses", "method": {"name": "r²SCAN+rVV10 without spin–orbit coupling or phonons, as the bare bands' conductivity masses, averaged over each edge's carriers at 300 K", "program": "The DFT code and BoltzTraP2 26.3.1"}, "notes": ["A carrier's mass is the harmonic mean over directions.", "The distance to the next band is the least at one k-point, among the states within 0.1 eV of the edge.", "A density-of-states mass gives the effective density of states at 300 K, and can lie under the conductivity mass where a band isn't parabolic.", "Values are capped at 50 mₑ. A heavier mass is only rough, and the interpolation's noise can make it far too light.", "Coordinates of k are in the reciprocal axes of the conventional cell.", "The remaining notes are on the crystal's structure and ground state.", "In a crystal of molecules, the gap in r²SCAN+rVV10 was typically 35 to 45% narrower than by G₀W₀ in our tests."], "structure": {"cell": {"a": 8.251, "b": 9.223, "c": 10.498, "alpha": 104.24, "beta": 91.92, "gamma": 110.88}, "sites": [["C", "2i", 0.0038, 0.2417, 0.4032], ["C", "2i", 0.1765, 0.217, 0.3734], ["C", "2i", 0.2001, 0.4918, 0.264], ["C", "2i", 0.2119, 0.6213, 0.2154], ["C", "2i", 0.2103, 0.2144, 0.2273], ["C", "2i", 0.2228, 0.357, 0.1828], ["C", "2i", 0.2457, 0.6182, 0.0861], ["C", "2i", 0.2577, 0.3551, 0.0528], ["C", "2i", 0.2692, 0.485, 0.0048], ["C", "2i", 0.2812, 0.6831, 0.7223], ["C", "2i", 0.2961, 0.8485, 0.7127], ["C", "2i", 0.3815, 0.9786, 0.8413], ["C", "2i", 0.3863, 0.8946, 0.5972], ["H", "2i", 0.1749, 0.499, 0.3655], ["H", "2i", 0.1948, 0.7247, 0.2794], ["H", "2i", 0.2091, 0.6534, 0.8037], ["H", "2i", 0.2143, 0.5895, 0.6309], ["H", "2i", 0.2533, 0.7199, 0.0489], ["H", "2i", 0.2739, 0.2499, 0.9906], ["H", "2i", 0.2953, 0.4813, 0.904], ["H", "2i", 0.305, 0.955, 0.9219], ["H", "2i", 0.3368, 0.7978, 0.5053], ["H", "2i", 0.3706, 1.0024, 0.583], ["H", "2i", 0.3937, 0.0967, 0.8303], ["H", "2i", 0.4125, 0.6841, 0.7418], ["H", "2i", 0.5121, 0.9812, 0.8662], ["H", "2i", 0.526, 0.9227, 0.621], ["O", "2i", 0.0132, 0.6765, 0.4931], ["O", "2i", 0.1141, 0.8477, 0.7012], ["O", "2i", 0.2261, 0.0954, 0.1575], ["N", "2i", 0.0485, 0.1772, 0.7426], ["N", "2i", 0.0486, 0.9418, 0.3214], ["N", "2i", 0.1582, 0.0625, 0.4004], ["N", "2i", 0.3297, 0.3439, 0.4557], ["N", "2i", 0.352, 0.3412, 0.5719], ["N", "2i", 0.3943, 0.3538, 0.6788]], "relaxed_in": "r²SCAN+rVV10", "starting_structure": "a measured one from the Crystallography Open Database"}, "values": {"electron_mass_mₑ": 27, "electron_masses_by_direction_mₑ": {"at 12° from b": 14, "at 20° from [101]": 46, "at 10° from [10−1]": "over 50"}, "electron_density_of_states_mass_mₑ": 11, "effective_density_of_conduction_states_at_300_K_per_cm3": 8.8e+20, "conduction_bottom_at": "zone-boundary point k = (0, 0.5, 0)", "distance_to_the_next_conduction_band_eV": 0.01, "hole_mass_mₑ": 16, "hole_masses_by_direction_mₑ": {"at 7° from the normal to the bc plane": 8.2, "at 13° from [011]": 22, "at 8° from [01−1]": 48}, "hole_density_of_states_mass_mₑ": 12, "effective_density_of_valence_states_at_300_K_per_cm3": 1.1e+21, "valence_top_at": "near k = (0.38, 0.24, −0.51)", "distance_to_the_next_valence_band_eV": 0.01}, "ground_state": {"method": "r²SCAN+rVV10", "program": "dft", "energy_above_hull_meV_per_atom": 344, "magnetic_order": "none"}, "notes_on_the_results": {"notes": ["Electrons, whose edge lies at the zone-boundary point k = (0, 0.5, 0): 14.1 mₑ at 12° from b, 46.0 at 20° from [101] and 57 at 10° from [10−1], with a harmonic mean of 27.2. Their density-of-states mass, with all bands and valleys, is 10.7 mₑ. At the edge's own wavevector, the next band lies 0.10 eV higher. Among the states within 0.1 eV of the edge, that vertical distance falls to about 0.01 eV.", "The remaining notes are on the crystal's structure and ground state.", "Its volume ends 6% smaller than in the measured structure from which it began. The calculation leaves out thermal and zero-point expansion."], "on_the_method": {"known_error": "We have no test on crystals of molecules or on bands as narrow as its electrons' and holes', whose masses depend strongly on the functional, and whose real carriers often hop as small polarons."}}, "run_times": {"this_property": ["r²SCAN+rVV10 single point with band energies, 5 runs (72 atoms, 18 k-points): from 22 s (bands at 1 k-point) to 2.1 min (bands at 320 k-points) on 16 vCPUs (Intel Xeon), summing to 6.0 min.", "BoltzTraP2, band interpolation and Boltzmann transport (72 atoms, 6 bands, 192 irreducible k-points): 3 s on 4 vCPUs (AMD EPYC).", "Together these used 97 vCPU-minutes."]}}